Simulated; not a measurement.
{"formula": "AuInS2", "space_group": "Ibam", "property": "band gap under pressure", "method": {"name": "r²SCAN+rVV10, from cells of slightly less and more volume with the shape and atoms relaxed, at 0 K", "program": "dft", "known_error": "In our tests of r²SCAN on nine mostly stiff crystals without moments, the gap's dE/d ln V was on average 1.0 eV from the measured one and its dE/dP 7 meV per GPa, though a soft crystal's error per GPa can be many times that."}, "notes": ["Its molecules, chains or layers are only weakly bound to one another, so the modulus, and any slope per GPa, is rough.", "The slopes leave out spin–orbit coupling, which can change them.", "The remaining notes are on the crystal's structure and ground state.", "The gap in r²SCAN+rVV10 is typically 20 to 30% too narrow, by our tests."], "values": {"gap_slope_with_pressure_meV_per_GPa": -149, "gap_slope_with_log_volume_eV": 3.99, "least_direct_gap_slope_with_log_volume_eV": 3.64, "hydrostatic_bulk_modulus_GPa": 26.8}, "structure": {"cell": {"a": 6.471, "b": 8.847, "c": 6.653}, "sites": [["Au", "4c", 0, 0, 0], ["In", "4b", 0.5, 0, 0.25], ["S", "8j", 0.2056, 0.351, 0]], "relaxed_in": "r²SCAN+rVV10", "starting_structure": "a calculated one from the Alexandria database"}, "ground_state": {"method": "r²SCAN+rVV10", "program": "dft", "energy_above_hull_meV_per_atom": 29, "band_gap_eV": 1.79, "band_gap_with_spin_orbit_eV": 1.7, "magnetic_order": "none"}, "notes_on_the_results": {"notes": ["With 2% less and more volume (steps of 0.02 in ln V), and the shape and atoms relaxed, the pressure changes by +0.58 and −0.49 GPa, which is a bulk modulus of 26.8 GPa. Each 1% of volume changes a by 0.05%, b by 0.72% and c by 0.23%.", "The r²SCAN+rVV10 gap changes by −82 meV when squeezed and by +78 meV when stretched, so dE/d ln V is 3.99 eV and dE/dP is −149.0 meV per GPa.", "The least direct gap changes by −74 meV when squeezed and by +71 meV when stretched, so its dE/d ln V is 3.64 eV and its dE/dP is −135.8 meV per GPa.", "The remaining notes are on the crystal's structure and ground state.", "The crystal lies 29 meV per atom above another structure of this formula, one from OQMD in space group R-3m."]}, "run_times": {"this_property": ["r²SCAN+rVV10 relaxation in a fixed cell, 6 runs (8 atoms, 192 k-points): from 6 s (1 step) to 11 s (4 steps) on 16 vCPUs (AMD EPYC), summing to 49 s.", "r²SCAN+rVV10 single point with band energies, 3 runs (8 atoms, bands at 56 k-points): from 13 s to 14 s (both of those: 48 k-points) on 4 vCPUs (AMD EPYC), summing to 41 s.", "Together these used 16 vCPU-minutes."]}}